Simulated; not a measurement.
{"formula": "TaMo3", "space_group": "P2_1/m", "property": "Bader charges", "method": {"name": "r²SCAN, with Bader's analysis of the density", "program": "our DFT code", "known_error": "In our tests on over 100 crystals, our DFT code's and VASP's mean charges of an element differed by 0.01 e in the median, and by about 0.3 e at most, in perchlorates, where our DFT code's match a calculation with all the electrons."}, "notes": ["Sites are numbered by element in the order of the structure's list, and are given only where an element's atoms differ by 0.05 e or more.", "A Bader charge is not an oxidation state: in a salt it's usually smaller, and in an alloy it also counts how the atoms share the space.", "Our own script averages the atoms' charges, and gives any maximum of the density on a bond between two like atoms of a non-metal or metalloid to those atoms.", "Electrons between the atoms, as in an electride, count as an atom's unless the density has a maximum there.", "The values leave out spin–orbit coupling."], "structure": {"cell": {"a": 5.286, "b": 4.505, "c": 5.509, "beta": 100.12}, "sites": [["Ta", "2e", 0.123, 0.25, 0.1849], ["Mo", "2e", 0.1283, 0.25, 0.6859], ["Mo", "2e", 0.6176, 0.25, 0.9369], ["Mo", "2e", 0.6311, 0.25, 0.4409]], "relaxed_in": "r²SCAN", "starting_structure": "a calculated one from the Alexandria database"}, "values": {"mean_charges_e": {"Ta": 0.61, "Mo": -0.2}, "charges_of_unlike_sites_e": {"Mo1": -0.29, "Mo2": -0.23, "Mo3": -0.1}, "mean_basin_volumes_Å3": {"Ta": 15.1, "Mo": 16.5}}, "ground_state": {"method": "r²SCAN", "program": "our DFT code", "energy_above_hull_meV_per_atom": 7, "magnetic_order": "none"}, "run_times": {"this_property": ["Our DFT code, r²SCAN single point with Bader charges (8 atoms, 672 k-points): 31 s on 16 vCPUs (Intel Xeon)."]}}